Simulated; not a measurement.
{"formula": "Ba2CaZn3F12", "space_group": "R-3m", "property": "band gap", "method": {"name": "HSE06, without phonons or spin–orbit coupling, but for the values that name the coupling", "program": "dft"}, "structure": {"cell": {"a": 7.255, "c": 16.894}, "sites": [["Ba", "6c", 0, 0, 0.3879], ["Ca", "3a", 0, 0, 0], ["Zn", "9d", 0.5, 0, 0.5], ["F", "18h", 0.1376, 0.8624, 0.1401], ["F", "18h", 0.1484, 0.8516, 0.7132]], "relaxed_in": "r²SCAN", "starting_structure": "a calculated one from the Alexandria database"}, "values": {"band_gap_eV": 6.8, "gap_type": "direct", "valence_top_at": "Γ", "conduction_bottom_at": "Γ", "least_direct_gap_eV": 6.8, "band_gap_with_spin_orbit_eV": 6.8}, "ground_state": {"method": "r²SCAN", "program": "dft", "energy_above_hull_meV_per_atom": 100, "band_gap_eV": 5.1, "magnetic_order": "none"}, "notes_on_the_results": {"notes": ["Spin–orbit coupling doesn't change the gap in r²SCAN on this structure, and so is taken not to change HSE06's."], "on_the_method": {"known_error": "In our tests on 19 halides to which it gave over 6 eV, HSE06 was 2 eV narrower than the measured gap on average."}}, "run_times": {"this_property": ["HSE06 single point with band energies (18 atoms, 3×3×3 k-mesh, bands at 3 k-points): 18 s on 16 vCPUs (AMD EPYC).", "r²SCAN+SOC single point with band energies (18 atoms, 50 k-points, with a search for the band edges over many further k-points): 15 s on 16 vCPUs (AMD EPYC).", "Together these used 8.8 vCPU-minutes.", "Of these, the runs added for a study of the band edges with spin–orbit coupling (methods run: r²SCAN+SOC) used 4.0 vCPU-minutes.", "A calculation may also rest on runs that weren't added for it."]}}